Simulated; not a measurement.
{"formula": "Zn3Ga4Al2", "space_group": "P3m1", "property": "optical response and colour of a metal", "method": {"name": "r²SCAN", "program": "dft", "known_error": "In our tests on 21 metals, its reflectance near 633 nm missed the measured one by 4 percentage points in the median, but by 19 to 28 in copper, TiN and AuAl₂, and in an earlier test by 38 in VN."}, "notes": ["The spectrum is that of independent particles, without local fields or spin–orbit coupling. The free electrons' damping isn't calculated, but taken as 0.1 eV. The transitions between bands are smeared by 0.1 eV, and their lifetimes, which would smooth peaks and dips, are left out.", "A reflectance is a flat surface's at normal incidence, and the colour is that of its mirror reflection in daylight. They and ε are means over polarisations. The film is free-standing and has that mean ε, and the sunlight is AM1.5G. The sphere is far smaller than the wavelength, and a value for a range is a mean over photon energy.", "The lowest plasmon is taken as the first energy at which ε₁ rises through zero with an ε₂ under 2, or under 5 if that zero is sharp. The strongest peak of energy loss can lie far higher. Over 8 eV ε₁ often grazes zero, so the plasmon can be many eV wide, and another zero could have counted. Its energy hasn't been tested against measurement."], "values": {"unscreened_plasma_energy_of_free_electrons_eV": 9.63, "least_unscreened_plasma_energy_over_polarisations_eV": 9.53, "polarisation_of_plasmon_and_onset": "none, as they are those of the mean ε", "lowest_plasmon_eV": 13.79, "interband_onset_eV": null, "reflectance_percent": {"450 nm": 93, "550 nm": 93, "633 nm": 93, "650 nm": 93}, "permittivity_at_633_nm": {"ε1": -57, "ε2": 18}, "interband_ε2": {"0.5 eV": 255, "0.75 eV": 162, "1 eV": 93, "1.25 eV": 52, "1.5 eV": 33, "2 eV": 15, "3 eV": 3.7, "5 eV": 0.92}, "plasmonic_quality_−ε1/ε2_at_633_nm": 3.3, "colour_CIELAB": {"L*": 97, "a*": 0, "b*": 0, "C*": 0}, "sunlight_absorbed_by_an_opaque_piece_percent": 7, "daylight_through_a_10_nm_film_percent": 9, "width_of_hyperbolic_range_eV": 0.0, "absorption_of_a_small_sphere_in_water_um2_per_um3": {"400 to 700 nm": 1.9, "700 to 1350 nm": 0.57}, "mean_interband_ε2_from_800_to_2500_nm": 105}, "structure": {"cell": {"a": 2.791, "c": 22.065}, "sites": [["Zn", "1a", 0, 0, 0], ["Zn", "1a", 0, 0, 0.3315], ["Zn", "1b", "1/3", "2/3", 0.6566], ["Ga", "1a", 0, 0, 0.5479], ["Ga", "1a", 0, 0, 0.767], ["Ga", "1b", "1/3", "2/3", 0.1052], ["Ga", "1b", "1/3", "2/3", 0.89], ["Al", "1b", "1/3", "2/3", 0.2282], ["Al", "1b", "1/3", "2/3", 0.4357]], "relaxed_in": "r²SCAN", "starting_structure": "a calculated one from the Alexandria database"}, "ground_state": {"method": "r²SCAN", "program": "dft", "energy_above_hull_meV_per_atom": 126, "magnetic_order": "none"}, "notes_on_the_results": {"notes": ["The free electrons' plasma energy is 9.63 eV (9.7 across c and 9.5 along c). With the transitions between bands, the lowest plasmon lies at 13.79 eV, where the mean ε₁ rises through zero and ε₂, with the free electrons' part, is 0.25.", "The mean ε₂ of the transitions between bands is already over 1 at 0.3 eV, the lowest energy that is looked at, so no onset is given. A clear window, in which it stays under 1 just above the plasmon, is looked for only where the plasmon lies under 5 eV.", "At 633 nm, depending on the polarisation, it reflects 94% across c and 90% along c, a contrast of 5 points by the unrounded values.", "The absorption of a small sphere of it in water has no strong, clear peak between 0.5 and 5 eV, but rises to 25 μm² per μm³ by 5 eV. The sphere's plasmon needs ε₁ near −3.5 and a small ε₂."]}, "run_times": {"this_property": ["r²SCAN single point with independent-particle optics (9 atoms, 512 k-points, 96 bands, k·p interpolation between the k-points): 1.7 min on 4 vCPUs (AMD EPYC)."]}}